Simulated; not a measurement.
{"material": "HfW₂ on Ge(111)", "family": "metallic compounds on silicon and germanium", "design": {"semiconductor": "Ge", "face": "(111)", "contact": "HfW2"}, "name": "HfW₂ on Ge(111)", "semiconductor": "Ge", "semiconductor_face": "(111)", "contact": "HfW2", "contact_structure": "relaxed from COD 1538989", "contact_space_group": "Fd-3m", "spin": "none, so any magnetic order is left out", "terminating_element": null, "segregated_element": null, "method": "Periodic cells of alternating semiconductor and contact, each with two interfaces and its own orientation of the contact, which takes the strain. The learned potential PET-MAD chose each cell's endings and arrangement. Our DFT code then relaxed all but the semiconductor's middle in r²SCAN (PAW, 480 eV). A barrier joins r²SCAN's Fermi level to the bulk's HSE06 band edges through the electrostatic potential in that middle, with spin–orbit coupling in the valence edge. It and the interface energy are means of the cell's two interfaces. The interface energy is against the bulk semiconductor and the strained contact, whose strain energy is the learned potential's, at the chemical potentials given, which are in the middle of any range that is left free, and against the pure element for any added atoms. That with no reservoir has each cell at the potentials that favour it least, of those that the two crystals allow. A relaxation has settled once its forces are under 0.12 eV/Å and the next step promises under 0.03 eV, or once they are under 0.35 eV/Å and two steps have gained under 0.03 eV.", "check_against_measurements": {"summary": "This method failed its comparison with measurements on such contacts. Against published barriers of 12 compound contacts on Si and Ge, half of them sputtered nitrides and most with one reading, it was 0.30 eV off (root mean square). The difference between two contacts was 0.36 eV off, which is worse than the 0.26 eV of predicting none, and had the right sign in only 7 of 18 pairs that differ by 0.2 eV or more. Three of the nitrides, including the worst miss, had an amorphous layer at the interface, which the calculation lacks, but it fails without them too. SiGe and interface energies are unchecked. So these values are this method's, and aren't known to be a real contact's.", "properties": {}}, "known_limit": "In the comparison with measurements, six of the seven contacts on Ge whose electron barriers were calculated under 0.35 eV measure 0.49 to 0.60 eV. So a low calculated electron barrier on Ge, or a high one for holes, is probably not a real contact's.", "notes": ["every interface is clean and at 0 K; the search lets the outer 3 to 4 Å of each crystal mix, which for a reactive metal can take up most or all of the contact, as that may be only 11 Å thick", "the search is short and can miss the lowest arrangement, and the barriers have no image lowering or band bending", "the k-mesh is shifted to leave out the zone's centre, so states at a band's very edge aren't sampled; a negative barrier means that the Fermi level lies in the band, and its size is rough", "VASP supplied the band edges' small steps from the k-mesh to the true extrema, and the spin–orbit shift"], "caution": "Some of these results are doubtful; see the notes after them.", "electron_barrier_eV": 0.55, "hole_barrier_eV": 0.1, "hse06_band_gap_eV": 0.65, "interface_energy_J_per_m2": 0.48, "interface_energy_with_no_reservoir_J_per_m2": 0.67, "values_are": "means over the cells", "cells_without_a_result": 0, "barrier_standard_error_eV": 0.15, "barrier_standard_error_is": "from these cells' scatter", "chemical_potentials_against_the_elements_eV": {"Ge": 0.0, "Hf": -0.25, "W": -0.12}, "cells": [{"contact_face": "(111)", "contact_strains_percent": [-1.0, -1.0], "area_angstrom2": 97.6, "formula": "Ge110Hf36W52", "electron_barrier_eV": 0.71, "hole_barrier_eV": -0.05, "interface_energy_J_per_m2": 0.42, "rough_electron_barriers_at_the_semiconductors_upper_and_lower_faces_from_the_field_in_its_middle_eV": [0.64, 0.77], "k_mesh": [4, 4, 1], "largest_force_eV_per_angstrom": 0.092, "relaxation_settled": true, "thickest_mixed_layer_angstrom": 1.0, "contact_atoms": 88, "contact_atoms_over_3.6_angstrom_from_the_semiconductors": 60, "structure_from_the_learned_potential": {"lattice_angstrom": [[-2.007, 10.427, 0.0], [-8.027, -6.951, 0.0], [3.274, -1.259, 41.266]], "species": ["W", "W", "W", "W", "W", "W", "W", "W", "W", "W", "W", "W", "Hf", "Hf", "Hf", "Hf", "W", "W", "W", "W", "Hf", "Hf", "Hf", "Hf", "Ge", "Ge", "Ge", "Ge", "Ge", "Ge", "Ge", "Ge", "Ge", "Hf", "Hf", "Ge", "Ge", "Ge", "Ge", "Ge", "Ge", "Ge", "Ge", "Ge", "Ge", "Ge", "Ge", "Ge", "Ge", "Ge", "Ge", "Ge", "Ge", "Ge", "Ge", "Ge", "Ge", "Ge", "Ge", "Ge", "Ge", "Ge", "Ge", "Ge", "Ge", "Ge", "Ge", "Ge", "Ge", "Ge", "Ge", "Ge", "Ge", "Ge", "Ge", "Ge", "Ge", "Ge", "Ge", "Ge", "Ge", "Ge", "Ge", "Ge", "Ge", "Ge", "Ge", "Ge", "Ge", "Ge", "Ge", "Ge", "Ge", "Ge", "Ge", "Ge", "Ge", "Ge", "Ge", "Ge", "Ge", "Ge", "Ge", "Ge", "Ge", "Ge", "Ge", "Ge", "Ge", "Ge", "Ge", "Ge", "Ge", "Ge", "Ge", "Ge", "Ge", "Ge", "Ge", "Ge", "Ge", "Ge", "Ge", "Ge", "Ge", "Ge", "Hf", "Hf", "Ge", "Ge", "Ge", "Ge", "Ge", "Ge", "Ge", "Ge", "Ge", "Ge", "Hf", "Hf", "Hf", "Hf", "W", "W", "W", "W", "Hf", "Hf", "Hf", "Hf", "W", "W", "W", "W", "W", "W", "W", "W", "W", "W", "W", "W", "Hf", "Hf", "Hf", "Hf", "W", "W", "W", "W", "Hf", "Hf", "Hf", "Hf", "W", "W", "W", "W", "W", "W", "W", "W", "W", "W", "W", "W", "Hf", "Hf", "Hf", "Hf", "W", "W", "W", "W", "Hf", "Hf", "Hf", "Hf"], "cartesian_positions_angstrom": [[-6.899, -1.277, -16.416], [-3.894, 7.412, -16.412], [-3.388, 4.792, -16.409], [-2.892, 2.199, -16.408], [-1.377, 6.543, -16.406], [-2.384, -0.417, -16.403], [-4.389, -2.148, -16.405], [-6.398, -3.907, -16.395], [-7.395, 1.325, -16.391], [-5.395, 3.066, -16.39], [-7.902, 3.931, -16.377], [-0.371, 1.317, -16.382], [-0.843, 3.928, -14.818], [-1.864, 9.141, -14.806], [-4.869, 0.475, -14.798], [-5.864, 5.68, -14.8], [-5.935, -2.458, -14.241], [-2.92, 6.216, -14.235], [-1.936, 1.047, -14.226], [-6.925, 2.787, -14.174], [-7.86, -0.144, -13.721], [-2.892, -1.859, -13.712], [-3.866, 3.374, -13.691], [-6.848, -5.34, -13.576], [-2.386, 7.77, -12.32], [-0.806, -0.181, -12.334], [-1.667, 5.056, -12.311], [-1.238, 2.61, -12.311], [-5.341, -0.904, -12.278], [-4.73, -3.608, -12.254], [-5.649, 1.639, -12.236], [-6.237, 4.323, -12.243], [-8.175, 1.952, -11.866], [-4.235, 5.952, -11.522], [-3.28, 0.732, -11.516], [-7.626, -0.978, -11.004], [-6.884, -3.49, -10.941], [-2.551, -1.831, -10.854], [-9.023, 3.988, -10.775], [-3.197, 3.434, -10.724], [-5.991, 3.485, -8.933], [-3.984, 0.02, -8.842], [-4.07, 6.962, -8.76], [-7.946, -0.058, -8.666], [-6.046, -3.53, -8.563], [-2.078, 3.483, -8.504], [-9.928, 3.518, -8.511], [-2.002, 8.064, -7.883], [-5.954, 1.209, -7.86], [-4.026, -2.262, -7.823], [-2.016, 1.126, -7.799], [-4.115, 4.624, -7.752], [-8.033, -2.334, -7.747], [-7.88, 4.592, -7.731], [-8.027, -2.317, -5.325], [-2.007, 8.11, -5.325], [-6.02, 1.158, -5.325], [-8.027, 4.634, -5.325], [-2.007, 1.158, -5.325], [-4.013, 4.634, -5.325], [-4.013, -2.317, -5.325], [-6.02, -1.158, -4.506], [-8.027, 2.317, -4.506], [-4.013, 2.317, -4.506], [-6.02, 5.793, -4.506], [-8.027, -4.634, -4.506], [-2.007, 5.793, -4.506], [-2.007, -1.158, -4.506], [-6.02, -1.158, -2.048], [-8.027, 2.317, -2.048], [-4.013, 2.317, -2.048], [-6.02, 5.793, -2.048], [-8.027, -4.634, -2.048], [-2.007, 5.793, -2.048], [-2.007, -1.158, -2.048], [-4.013, 0.0, -1.229], [-6.02, 3.476, -1.229], [-2.007, 3.476, -1.229], [-4.013, 6.951, -1.229], [-6.02, -3.476, -1.229], [-8.027, 0.0, -1.229], [-2.007, 10.427, -1.229], [-4.013, 0.0, 1.229], [-6.02, 3.476, 1.229], [-2.007, 3.476, 1.229], [-4.013, 6.951, 1.229], [-6.02, -3.476, 1.229], [-8.027, 0.0, 1.229], [0.0, 0.0, 1.229], [-2.007, 1.158, 2.048], [-4.013, 4.634, 2.048], [-8.027, -2.317, 2.048], [-2.007, 8.11, 2.048], [-4.013, -2.317, 2.048], [-6.02, 1.158, 2.048], [-8.027, 4.634, 2.048], [-2.007, 1.158, 4.506], [-4.013, 4.634, 4.506], [-8.027, -2.317, 4.506], [-2.007, 8.11, 4.506], [-4.013, -2.317, 4.506], [-6.02, 1.158, 4.506], [-8.027, 4.634, 4.506], [-8.027, -4.634, 5.325], [-2.007, 5.793, 5.325], [-6.02, -1.158, 5.325], [-8.027, 2.317, 5.325], [-2.007, -1.158, 5.325], [-4.013, 2.317, 5.325], [-6.02, 5.793, 5.325], [-2.052, 5.888, 7.75], [-5.959, 5.787, 7.719], [-8.059, -4.708, 7.772], [-4.116, 2.325, 7.776], [-6.035, -1.061, 7.825], [-2.015, -1.193, 7.898], [-8.024, 2.332, 7.895], [-6.008, -3.458, 8.306], [-2.058, 3.52, 8.326], [-2.026, 10.392, 8.777], [-8.082, -0.045, 8.791], [-4.009, 0.045, 8.794], [-6.015, 3.57, 8.809], [-4.031, 6.902, 8.836], [-2.61, 3.778, 10.637], [-5.639, -3.758, 10.638], [-5.079, 5.321, 11.042], [-7.445, -5.948, 11.218], [-8.512, -0.567, 11.403], [-4.126, -0.012, 11.443], [-9.225, 1.832, 11.822], [-1.95, 1.621, 11.838], [-2.97, 6.935, 11.876], [-3.53, -2.485, 11.865], [-6.036, -1.627, 11.883], [-8.194, -3.479, 11.911], [-4.726, 2.754, 11.906], [-6.996, 3.678, 12.05], [-6.644, 0.946, 13.27], [-1.597, -0.832, 13.29], [-2.616, 4.391, 13.315], [-5.594, -4.235, 13.36], [-3.652, 1.412, 13.784], [-7.695, -1.872, 13.813], [-4.6, 6.658, 13.837], [-8.667, 3.296, 13.873], [-0.588, 2.08, 14.408], [-4.62, -1.39, 14.427], [-1.602, 7.309, 14.436], [-5.581, 3.864, 14.446], [-2.616, 0.34, 16.001], [-4.115, 8.166, 16.007], [-5.128, 1.228, 16.001], [-3.108, 2.941, 16.007], [-7.627, 2.108, 16.008], [-6.632, -3.103, 16.017], [-7.127, -0.491, 16.015], [-1.111, 4.69, 16.016], [-6.127, 6.451, 16.027], [-3.605, 5.548, 16.029], [-2.126, 9.91, 16.024], [-8.134, 4.723, 16.033], [-5.621, 3.832, 17.693], [-1.61, 7.306, 17.685], [-4.624, -1.378, 17.682], [-0.612, 2.092, 17.687], [-1.614, -0.804, 18.224], [-5.626, -4.275, 18.234], [-2.612, 4.405, 18.23], [-6.627, 0.939, 18.221], [-3.62, 1.514, 18.786], [-7.632, -1.96, 18.788], [-4.622, 6.729, 18.792], [-8.635, 3.254, 18.797], [-2.616, 8.465, 20.44], [-6.628, 4.988, 20.447], [-1.614, 3.25, 20.442], [-5.625, -0.223, 20.44], [-1.112, 0.645, 20.442], [-5.124, -2.83, 20.44], [-2.114, 5.858, 20.44], [-6.126, 2.383, 20.444], [-3.117, -1.091, 20.438], [-7.131, -4.568, 20.443], [-4.121, 4.119, 20.445], [-8.132, 0.646, 20.439], [-3.623, 1.515, 22.099], [-7.634, -1.96, 22.092], [-4.624, 6.728, 22.09], [-8.637, 3.252, 22.096], [-1.614, 7.307, 22.651], [-5.627, 3.83, 22.668], [-0.613, 2.093, 22.658], [-4.623, -1.382, 22.653], [-1.616, -0.801, 23.195], [-5.624, -4.281, 23.195], [-2.622, 4.41, 23.198], [-6.629, 0.937, 23.202]]}, "structure_relaxed_in_r2scan": {"lattice_angstrom": [[-2.007, 10.427, 0.0], [-8.027, -6.951, 0.0], [3.278, -1.271, 41.302]], "species": ["W", "W", "W", "W", "W", "W", "W", "W", "W", "W", "W", "W", "Hf", "Hf", "Hf", "Hf", "W", "W", "W", "W", "Hf", "Hf", "Hf", "Hf", "Ge", "Ge", "Ge", "Ge", "Ge", "Ge", "Ge", "Ge", "Ge", "Hf", "Hf", "Ge", "Ge", "Ge", "Ge", "Ge", "Ge", "Ge", "Ge", "Ge", "Ge", "Ge", "Ge", "Ge", "Ge", "Ge", "Ge", "Ge", "Ge", "Ge", "Ge", "Ge", "Ge", "Ge", "Ge", "Ge", "Ge", "Ge", "Ge", "Ge", "Ge", "Ge", "Ge", "Ge", "Ge", "Ge", "Ge", "Ge", "Ge", "Ge", "Ge", "Ge", "Ge", "Ge", "Ge", "Ge", "Ge", "Ge", "Ge", "Ge", "Ge", "Ge", "Ge", "Ge", "Ge", "Ge", "Ge", "Ge", "Ge", "Ge", "Ge", "Ge", "Ge", "Ge", "Ge", "Ge", "Ge", "Ge", "Ge", "Ge", "Ge", "Ge", "Ge", "Ge", "Ge", "Ge", "Ge", "Ge", "Ge", "Ge", "Ge", "Ge", "Ge", "Ge", "Ge", "Ge", "Ge", "Ge", "Ge", "Ge", "Ge", "Ge", "Hf", "Hf", "Ge", "Ge", "Ge", "Ge", "Ge", "Ge", "Ge", "Ge", "Ge", "Ge", "Hf", "Hf", "Hf", "Hf", "W", "W", "W", "W", "Hf", "Hf", "Hf", "Hf", "W", "W", "W", "W", "W", "W", "W", "W", "W", "W", "W", "W", "Hf", "Hf", "Hf", "Hf", "W", "W", "W", "W", "Hf", "Hf", "Hf", "Hf", "W", "W", "W", "W", "W", "W", "W", "W", "W", "W", "W", "W", "Hf", "Hf", "Hf", "Hf", "W", "W", "W", "W", "Hf", "Hf", "Hf", "Hf"], "cartesian_positions_angstrom": [[-6.909, -1.276, -16.431], [-3.903, 7.423, -16.439], [-3.4, 4.81, -16.436], [-2.896, 2.203, -16.436], [-1.39, 6.55, -16.44], [-2.392, -0.402, -16.425], [-4.402, -2.144, -16.421], [-6.405, -3.897, -16.411], [-7.407, 1.334, -16.426], [-5.404, 3.068, -16.418], [-7.908, 3.936, -16.406], [-0.385, 1.328, -16.419], [-0.876, 3.935, -14.872], [-1.876, 9.161, -14.846], [-4.884, 0.482, -14.847], [-5.874, 5.671, -14.848], [-5.959, -2.47, -14.239], [-2.908, 6.241, -14.234], [-1.936, 1.067, -14.221], [-6.93, 2.793, -14.18], [-7.888, -0.123, -13.795], [-2.906, -1.852, -13.751], [-3.883, 3.387, -13.753], [-6.849, -5.329, -13.64], [-2.385, 7.81, -12.313], [-0.792, -0.16, -12.335], [-1.64, 5.079, -12.316], [-1.256, 2.654, -12.333], [-5.356, -0.869, -12.304], [-4.694, -3.6, -12.293], [-5.61, 1.654, -12.269], [-6.229, 4.343, -12.286], [-8.114, 1.86, -11.79], [-4.224, 5.964, -11.563], [-3.261, 0.733, -11.487], [-7.605, -1.063, -11.001], [-6.851, -3.607, -10.933], [-2.504, -1.829, -10.833], [-9.018, 3.95, -10.765], [-3.193, 3.453, -10.716], [-6.02, 3.458, -8.926], [-4.0, 0.037, -8.816], [-4.079, 6.952, -8.726], [-7.945, -0.054, -8.671], [-6.036, -3.557, -8.53], [-2.082, 3.494, -8.475], [-9.955, 3.517, -8.493], [-2.005, 8.061, -7.877], [-5.965, 1.198, -7.841], [-4.029, -2.256, -7.813], [-2.025, 1.134, -7.786], [-4.141, 4.607, -7.759], [-8.026, -2.333, -7.76], [-7.894, 4.569, -7.722], [-8.027, -2.317, -5.325], [-2.007, 8.11, -5.325], [-6.02, 1.158, -5.325], [-8.027, 4.634, -5.325], [-2.007, 1.158, -5.325], [-4.013, 4.634, -5.325], [-4.013, -2.317, -5.325], [-6.02, -1.158, -4.506], [-8.027, 2.317, -4.506], [-4.013, 2.317, -4.506], [-6.02, 5.793, -4.506], [-8.027, -4.634, -4.506], [-2.007, 5.793, -4.506], [-2.007, -1.158, -4.506], [-6.02, -1.158, -2.048], [-8.027, 2.317, -2.048], [-4.013, 2.317, -2.048], [-6.02, 5.793, -2.048], [-8.027, -4.634, -2.048], [-2.007, 5.793, -2.048], [-2.007, -1.158, -2.048], [-4.013, 0.0, -1.229], [-6.02, 3.476, -1.229], [-2.007, 3.476, -1.229], [-4.013, 6.951, -1.229], [-6.02, -3.476, -1.229], [-8.027, 0.0, -1.229], [-2.007, 10.427, -1.229], [-4.013, 0.0, 1.229], [-6.02, 3.476, 1.229], [-2.007, 3.476, 1.229], [-4.013, 6.951, 1.229], [-6.02, -3.476, 1.229], [-8.027, 0.0, 1.229], [0.0, 0.0, 1.229], [-2.007, 1.158, 2.048], [-4.013, 4.634, 2.048], [-8.027, -2.317, 2.048], [-2.007, 8.11, 2.048], [-4.013, -2.317, 2.048], [-6.02, 1.158, 2.048], [-8.027, 4.634, 2.048], [-2.007, 1.158, 4.506], [-4.013, 4.634, 4.506], [-8.027, -2.317, 4.506], [-2.007, 8.11, 4.506], [-4.013, -2.317, 4.506], [-6.02, 1.158, 4.506], [-8.027, 4.634, 4.506], [-8.027, -4.634, 5.325], [-2.007, 5.793, 5.325], [-6.02, -1.158, 5.325], [-8.027, 2.317, 5.325], [-2.007, -1.158, 5.325], [-4.013, 2.317, 5.325], [-6.02, 5.793, 5.325], [-2.054, 5.866, 7.748], [-5.961, 5.774, 7.712], [-8.052, -4.732, 7.763], [-4.103, 2.349, 7.779], [-6.001, -1.076, 7.826], [-2.004, -1.204, 7.901], [-7.988, 2.367, 7.866], [-6.005, -3.471, 8.289], [-2.026, 3.509, 8.345], [-2.002, 10.358, 8.768], [-8.061, -0.03, 8.671], [-3.983, 0.054, 8.776], [-6.0, 3.588, 8.797], [-4.015, 6.886, 8.841], [-2.622, 3.736, 10.663], [-5.655, -3.72, 10.648], [-5.134, 5.246, 11.071], [-7.459, -5.889, 11.161], [-8.404, -0.385, 11.238], [-4.118, -0.05, 11.425], [-9.235, 1.89, 11.792], [-1.953, 1.585, 11.864], [-2.874, 6.816, 11.833], [-3.483, -2.499, 11.756], [-6.047, -1.604, 11.889], [-8.242, -3.466, 11.943], [-4.75, 2.698, 11.916], [-7.05, 3.652, 12.044], [-6.671, 0.937, 13.36], [-1.587, -0.817, 13.352], [-2.663, 4.362, 13.404], [-5.608, -4.253, 13.394], [-3.662, 1.393, 13.817], [-7.717, -1.869, 13.815], [-4.595, 6.676, 13.776], [-8.676, 3.288, 13.899], [-0.609, 2.071, 14.456], [-4.634, -1.395, 14.439], [-1.623, 7.296, 14.468], [-5.617, 3.841, 14.474], [-2.635, 0.329, 16.03], [-4.129, 8.154, 16.022], [-5.142, 1.217, 16.042], [-3.133, 2.931, 16.037], [-7.639, 2.096, 16.06], [-6.646, -3.104, 16.039], [-7.144, -0.506, 16.04], [-1.126, 4.692, 16.043], [-6.132, 6.438, 16.033], [-3.63, 5.552, 16.045], [-2.141, 9.899, 16.06], [-8.149, 4.708, 16.054], [-5.634, 3.827, 17.705], [-1.627, 7.299, 17.701], [-4.633, -1.392, 17.69], [-0.624, 2.088, 17.7], [-1.629, -0.811, 18.252], [-5.638, -4.282, 18.252], [-2.625, 4.4, 18.252], [-6.639, 0.929, 18.257], [-3.631, 1.507, 18.797], [-7.644, -1.968, 18.796], [-4.634, 6.719, 18.798], [-8.648, 3.245, 18.804], [-2.629, 8.457, 20.456], [-6.637, 4.984, 20.458], [-1.623, 3.247, 20.456], [-5.634, -0.229, 20.458], [-1.124, 0.64, 20.456], [-5.134, -2.836, 20.457], [-2.125, 5.853, 20.458], [-6.139, 2.376, 20.462], [-3.128, -1.098, 20.457], [-7.141, -4.574, 20.456], [-4.132, 4.111, 20.46], [-8.144, 0.642, 20.462], [-3.629, 1.509, 22.123], [-7.641, -1.964, 22.113], [-4.629, 6.72, 22.12], [-8.646, 3.246, 22.114], [-1.628, 7.3, 22.663], [-5.634, 3.826, 22.674], [-0.623, 2.087, 22.661], [-4.63, -1.388, 22.66], [-1.623, -0.808, 23.214], [-5.635, -4.286, 23.21], [-2.629, 4.402, 23.217], [-6.64, 0.933, 23.22]]}}, {"contact_face": "(111)", "contact_strains_percent": [-1.0, -1.0], "area_angstrom2": 97.6, "formula": "Ge107Hf35W52", "electron_barrier_eV": 0.4, "hole_barrier_eV": 0.25, "interface_energy_J_per_m2": 0.54, "rough_electron_barriers_at_the_semiconductors_upper_and_lower_faces_from_the_field_in_its_middle_eV": [0.47, 0.34], "depth_of_the_deepest_atom_whose_bonding_differs_from_the_bulks_angstrom": 4.2, "k_mesh": [4, 4, 1], "largest_force_eV_per_angstrom": 0.094, "relaxation_settled": true, "thickest_mixed_layer_angstrom": 3.1, "contact_atoms": 87, "contact_atoms_over_3.6_angstrom_from_the_semiconductors": 57, "structure_from_the_learned_potential": {"lattice_angstrom": [[-2.007, 10.427, 0.0], [-8.027, -6.951, 0.0], [3.377, 2.594, 40.16]], "species": ["W", "W", "W", "W", "W", "W", "W", "W", "W", "W", "W", "W", "Hf", "Hf", "Hf", "Hf", "Ge", "W", "W", "W", "W", "Hf", "Hf", "Hf", "Ge", "Ge", "Ge", "Ge", "Ge", "Ge", "Ge", "Ge", "Ge", "Hf", "Ge", "Hf", "Ge", "Ge", "Ge", "Ge", "Ge", "Ge", "Ge", "Ge", "Ge", "Ge", "Ge", "Ge", "Ge", "Ge", "Ge", "Ge", "Ge", "Ge", "Ge", "Ge", "Ge", "Ge", "Ge", "Ge", "Ge", "Ge", "Ge", "Ge", "Ge", "Ge", "Ge", "Ge", "Ge", "Ge", "Ge", "Ge", "Ge", "Ge", "Ge", "Ge", "Ge", "Ge", "Ge", "Ge", "Ge", "Ge", "Ge", "Ge", "Ge", "Ge", "Ge", "Ge", "Ge", "Ge", "Ge", "Ge", "Ge", "Ge", "Ge", "Ge", "Ge", "Ge", "Ge", "Ge", "Ge", "Ge", "Ge", "Ge", "Ge", "Ge", "Ge", "Ge", "Ge", "Ge", "Ge", "Ge", "Ge", "Ge", "Ge", "Ge", "Ge", "Ge", "Ge", "Ge", "Ge", "Ge", "Hf", "Hf", "Ge", "Ge", "Ge", "Ge", "Ge", "Ge", "Ge", "Ge", "Ge", "Ge", "Hf", "Hf", "Hf", "Hf", "W", "W", "W", "W", "Hf", "Hf", "Hf", "Hf", "W", "W", "W", "W", "W", "W", "W", "W", "W", "W", "W", "W", "Hf", "Hf", "Hf", "Hf", "W", "W", "W", "W", "Hf", "Hf", "Hf", "Hf", "W", "W", "W", "W", "W", "W", "W", "W", "W", "W", "W", "W", "Hf", "Hf", "Hf", "Hf", "W", "W", "W", "W", "Hf", "Hf", "Hf", "Hf"], "cartesian_positions_angstrom": [[-5.917, 2.726, -15.774], [-3.379, 1.848, -15.769], [-5.412, 0.085, -15.744], [-0.865, 0.963, -15.714], [-8.389, 3.572, -15.701], [-2.368, 8.782, -15.694], [-7.362, -1.663, -15.687], [-1.349, 3.545, -15.685], [-6.372, 5.322, -15.677], [-4.371, 7.057, -15.662], [-1.85, 6.158, -15.653], [-4.872, -2.492, -15.653], [-2.93, -0.683, -14.205], [-6.812, -4.294, -14.137], [-7.88, 0.946, -14.145], [-3.864, 4.411, -14.111], [-4.93, 1.642, -13.542], [-2.862, 7.254, -13.462], [-2.007, 2.115, -13.433], [-6.783, 3.798, -13.41], [-5.842, -1.203, -13.282], [-9.948, 3.348, -13.132], [-8.757, -2.06, -13.102], [-5.884, 6.755, -13.032], [-2.115, -1.546, -11.809], [-8.14, -4.554, -11.74], [-7.758, 2.189, -11.68], [-4.315, -0.061, -11.551], [-6.1, -3.033, -11.476], [-5.216, 4.385, -11.406], [-2.775, 3.527, -11.341], [-7.333, -0.206, -11.284], [-1.966, 6.076, -11.182], [-7.943, 4.698, -10.795], [-4.292, 6.656, -10.735], [-1.974, 0.855, -10.594], [-1.943, 9.175, -10.557], [-6.003, 3.533, -8.86], [-6.01, -3.362, -8.814], [-2.072, 3.51, -8.789], [-7.915, -0.067, -8.759], [-4.019, 0.014, -8.726], [-7.974, -6.857, -8.462], [-4.024, 6.99, -8.363], [-1.892, 8.115, -7.788], [-5.997, 1.219, -7.849], [-8.041, -2.355, -7.852], [-7.927, 4.767, -7.809], [-4.058, -2.253, -7.772], [-2.05, 1.235, -7.753], [-4.056, 4.613, -7.763], [-8.027, -2.317, -5.325], [-2.007, 8.11, -5.325], [-6.02, 1.158, -5.325], [-8.027, 4.634, -5.325], [-2.007, 1.158, -5.325], [-4.013, 4.634, -5.325], [-4.013, -2.317, -5.325], [-6.02, -1.158, -4.506], [-8.027, 2.317, -4.506], [-4.013, 2.317, -4.506], [-6.02, 5.793, -4.506], [-8.027, -4.634, -4.506], [-2.007, 5.793, -4.506], [-2.007, -1.158, -4.506], [-6.02, -1.158, -2.048], [-8.027, 2.317, -2.048], [-4.013, 2.317, -2.048], [-6.02, 5.793, -2.048], [-8.027, -4.634, -2.048], [-2.007, 5.793, -2.048], [-2.007, -1.158, -2.048], [-4.013, 0.0, -1.229], [-6.02, 3.476, -1.229], [-2.007, 3.476, -1.229], [-4.013, 6.951, -1.229], [-6.02, -3.476, -1.229], [-8.027, 0.0, -1.229], [-2.007, 10.427, -1.229], [-4.013, 0.0, 1.229], [-6.02, 3.476, 1.229], [-2.007, 3.476, 1.229], [-4.013, 6.951, 1.229], [-6.02, -3.476, 1.229], [-8.027, 0.0, 1.229], [0.0, 0.0, 1.229], [-2.007, 1.158, 2.048], [-4.013, 4.634, 2.048], [-8.027, -2.317, 2.048], [-2.007, 8.11, 2.048], [-4.013, -2.317, 2.048], [-6.02, 1.158, 2.048], [-8.027, 4.634, 2.048], [-2.007, 1.158, 4.506], [-4.013, 4.634, 4.506], [-8.027, -2.317, 4.506], [-2.007, 8.11, 4.506], [-4.013, -2.317, 4.506], [-6.02, 1.158, 4.506], [-8.027, 4.634, 4.506], [-8.027, -4.634, 5.325], [-2.007, 5.793, 5.325], [-6.02, -1.158, 5.325], [-8.027, 2.317, 5.325], [-2.007, -1.158, 5.325], [-4.013, 2.317, 5.325], [-6.02, 5.793, 5.325], [-8.015, 2.177, 7.748], [-8.011, -4.587, 7.73], [-6.01, 5.799, 7.744], [-3.983, 2.271, 7.779], [-6.021, -1.15, 7.813], [-2.024, -1.29, 7.881], [-2.019, 5.705, 7.906], [-9.948, 3.493, 8.442], [-6.023, 3.434, 8.406], [-2.002, 3.334, 8.756], [-5.983, -3.514, 8.775], [-3.931, 0.046, 8.81], [-4.053, 6.806, 8.881], [-8.099, -0.033, 8.878], [-6.66, -5.666, 10.405], [-6.111, -0.984, 10.593], [-1.396, 0.188, 10.787], [-6.344, 3.862, 10.784], [-2.484, 5.368, 11.357], [-5.112, 6.096, 11.329], [-1.97, 2.833, 11.32], [-6.532, 1.459, 11.479], [-3.15, 8.074, 11.47], [-4.112, 0.584, 11.487], [-8.14, -2.426, 11.498], [-5.444, -3.487, 11.545], [-9.205, 2.618, 11.738], [-4.445, 3.563, 12.873], [-8.58, 0.074, 12.89], [-3.532, -1.716, 12.917], [-7.564, -5.092, 12.954], [-2.475, 1.235, 13.31], [-7.408, 3.025, 13.397], [-3.561, 6.443, 13.438], [-6.515, -2.211, 13.454], [-5.519, 0.614, 14.016], [-1.51, 4.163, 14.032], [-6.517, 5.848, 14.071], [-2.562, 9.378, 14.078], [-3.491, 2.38, 15.561], [-3.007, -0.209, 15.59], [-8.025, 1.539, 15.593], [-5.993, 3.251, 15.592], [-0.996, 1.534, 15.597], [-8.52, 4.137, 15.605], [-2.002, 6.759, 15.608], [-7.53, -1.054, 15.608], [-4.518, 7.607, 15.625], [-5.004, -1.948, 15.62], [-3.998, 4.983, 15.621], [-7.02, -3.682, 15.622], [-1.5, 4.136, 17.274], [-5.511, 0.66, 17.271], [-2.506, 9.355, 17.289], [-6.513, 5.862, 17.285], [-3.509, -1.658, 17.824], [-7.518, -5.136, 17.823], [-4.508, 3.546, 17.811], [-8.523, 0.086, 17.822], [-2.505, 1.238, 18.372], [-6.517, -2.236, 18.385], [-3.506, 6.452, 18.388], [-7.52, 2.973, 18.381], [-2.001, -1.366, 20.039], [-6.015, -4.846, 20.032], [-3.007, 3.842, 20.019], [-7.016, 0.372, 20.038], [-4.006, -3.105, 20.035], [-8.023, -6.582, 20.039], [-5.011, 2.106, 20.032], [-9.024, -1.364, 20.022], [-4.508, -0.498, 20.036], [-8.524, -3.977, 20.022], [-5.514, 4.71, 20.034], [-9.525, 1.241, 20.04], [-2.507, 1.231, 21.693], [-6.509, -2.233, 21.685], [-3.509, 6.459, 21.688], [-7.521, 2.975, 21.704], [-6.52, 5.867, 22.234], [-2.498, 9.353, 22.254], [-5.517, 0.658, 22.25], [-1.506, 4.137, 22.216], [-3.496, -1.657, 22.794], [-7.53, -5.131, 22.78], [-4.517, 3.548, 22.787], [-8.522, 0.087, 22.803]]}, "structure_relaxed_in_r2scan": {"lattice_angstrom": [[-2.007, 10.427, 0.0], [-8.027, -6.951, 0.0], [3.373, 2.602, 40.201]], "species": ["W", "W", "W", "W", "W", "W", "W", "W", "W", "W", "W", "W", "Hf", "Hf", "Hf", "Hf", "Ge", "W", "W", "W", "W", "Hf", "Hf", "Hf", "Ge", "Ge", "Ge", "Ge", "Ge", "Ge", "Ge", "Ge", "Ge", "Hf", "Ge", "Hf", "Ge", "Ge", "Ge", "Ge", "Ge", "Ge", "Ge", "Ge", "Ge", "Ge", "Ge", "Ge", "Ge", "Ge", "Ge", "Ge", "Ge", "Ge", "Ge", "Ge", "Ge", "Ge", "Ge", "Ge", "Ge", "Ge", "Ge", "Ge", "Ge", "Ge", "Ge", "Ge", "Ge", "Ge", "Ge", "Ge", "Ge", "Ge", "Ge", "Ge", "Ge", "Ge", "Ge", "Ge", "Ge", "Ge", "Ge", "Ge", "Ge", "Ge", "Ge", "Ge", "Ge", "Ge", "Ge", "Ge", "Ge", "Ge", "Ge", "Ge", "Ge", "Ge", "Ge", "Ge", "Ge", "Ge", "Ge", "Ge", "Ge", "Ge", "Ge", "Ge", "Ge", "Ge", "Ge", "Ge", "Ge", "Ge", "Ge", "Ge", "Ge", "Ge", "Ge", "Ge", "Ge", "Ge", "Hf", "Hf", "Ge", "Ge", "Ge", "Ge", "Ge", "Ge", "Ge", "Ge", "Ge", "Ge", "Hf", "Hf", "Hf", "Hf", "W", "W", "W", "W", "Hf", "Hf", "Hf", "Hf", "W", "W", "W", "W", "W", "W", "W", "W", "W", "W", "W", "W", "Hf", "Hf", "Hf", "Hf", "W", "W", "W", "W", "Hf", "Hf", "Hf", "Hf", "W", "W", "W", "W", "W", "W", "W", "W", "W", "W", "W", "W", "Hf", "Hf", "Hf", "Hf", "W", "W", "W", "W", "Hf", "Hf", "Hf", "Hf"], "cartesian_positions_angstrom": [[-5.931, 2.726, -15.797], [-3.383, 1.835, -15.798], [-5.428, 0.074, -15.75], [-0.891, 0.956, -15.736], [-8.405, 3.565, -15.716], [-2.388, 8.77, -15.719], [-7.387, -1.662, -15.685], [-1.379, 3.54, -15.712], [-6.398, 5.305, -15.698], [-4.387, 7.038, -15.703], [-1.875, 6.156, -15.681], [-4.899, -2.505, -15.681], [-2.949, -0.712, -14.236], [-6.842, -4.307, -14.15], [-7.874, 0.943, -14.142], [-3.89, 4.405, -14.124], [-4.93, 1.682, -13.598], [-2.93, 7.27, -13.468], [-2.034, 2.094, -13.433], [-6.814, 3.776, -13.415], [-5.854, -1.248, -13.29], [-9.943, 3.316, -13.166], [-8.819, -2.075, -13.145], [-5.902, 6.749, -13.094], [-2.12, -1.515, -11.793], [-8.164, -4.6, -11.742], [-7.699, 2.165, -11.633], [-4.251, 0.034, -11.665], [-6.058, -3.105, -11.46], [-5.248, 4.384, -11.428], [-2.778, 3.55, -11.346], [-7.376, -0.303, -11.276], [-1.99, 6.145, -11.255], [-8.005, 4.638, -10.738], [-4.334, 6.647, -10.774], [-1.97, 0.861, -10.541], [-1.938, 9.139, -10.568], [-6.01, 3.519, -8.857], [-6.009, -3.356, -8.798], [-2.076, 3.485, -8.784], [-7.872, -0.065, -8.742], [-3.998, 0.007, -8.686], [-7.982, -6.856, -8.469], [-4.0, 6.976, -8.397], [-1.874, 8.1, -7.804], [-5.964, 1.216, -7.836], [-8.049, -2.361, -7.85], [-7.92, 4.766, -7.794], [-4.031, -2.265, -7.773], [-2.072, 1.21, -7.717], [-4.057, 4.6, -7.773], [-8.027, -2.317, -5.325], [-2.007, 8.11, -5.325], [-6.02, 1.158, -5.325], [-8.027, 4.634, -5.325], [-2.007, 1.158, -5.325], [-4.013, 4.634, -5.325], [-4.013, -2.317, -5.325], [-6.02, -1.158, -4.506], [-8.027, 2.317, -4.506], [-4.013, 2.317, -4.506], [-6.02, 5.793, -4.506], [-8.027, -4.634, -4.506], [-2.007, 5.793, -4.506], [-2.007, -1.158, -4.506], [-6.02, -1.158, -2.048], [-8.027, 2.317, -2.048], [-4.013, 2.317, -2.048], [-6.02, 5.793, -2.048], [-8.027, -4.634, -2.048], [-2.007, 5.793, -2.048], [-2.007, -1.158, -2.048], [-4.013, 0.0, -1.229], [-6.02, 3.476, -1.229], [-2.007, 3.476, -1.229], [-4.013, 6.951, -1.229], [-6.02, -3.476, -1.229], [-8.027, 0.0, -1.229], [-2.007, 10.427, -1.229], [-4.013, 0.0, 1.229], [-6.02, 3.476, 1.229], [-2.007, 3.476, 1.229], [-4.013, 6.951, 1.229], [-6.02, -3.476, 1.229], [-8.027, 0.0, 1.229], [0.0, 0.0, 1.229], [-2.007, 1.158, 2.048], [-4.013, 4.634, 2.048], [-8.027, -2.317, 2.048], [-2.007, 8.11, 2.048], [-4.013, -2.317, 2.048], [-6.02, 1.158, 2.048], [-8.027, 4.634, 2.048], [-2.007, 1.158, 4.506], [-4.013, 4.634, 4.506], [-8.027, -2.317, 4.506], [-2.007, 8.11, 4.506], [-4.013, -2.317, 4.506], [-6.02, 1.158, 4.506], [-8.027, 4.634, 4.506], [-8.027, -4.634, 5.325], [-2.007, 5.793, 5.325], [-6.02, -1.158, 5.325], [-8.027, 2.317, 5.325], [-2.007, -1.158, 5.325], [-4.013, 2.317, 5.325], [-6.02, 5.793, 5.325], [-7.961, 2.172, 7.742], [-7.97, -4.587, 7.737], [-5.948, 5.856, 7.782], [-3.949, 2.26, 7.762], [-5.943, -1.148, 7.792], [-1.947, -1.304, 7.853], [-1.967, 5.718, 7.876], [-9.859, 3.508, 8.471], [-5.976, 3.454, 8.344], [-1.97, 3.338, 8.716], [-5.962, -3.494, 8.777], [-3.863, 0.029, 8.772], [-3.934, 6.831, 8.935], [-8.032, -0.054, 8.848], [-6.608, -5.797, 10.544], [-6.119, -1.012, 10.567], [-1.442, 0.187, 10.753], [-6.25, 3.729, 10.715], [-2.501, 5.387, 11.336], [-5.22, 5.986, 11.424], [-2.027, 2.847, 11.303], [-6.589, 1.409, 11.52], [-3.349, 8.057, 11.407], [-4.151, 0.521, 11.499], [-8.185, -2.413, 11.52], [-5.461, -3.506, 11.557], [-9.331, 2.558, 11.779], [-4.526, 3.573, 12.97], [-8.627, 0.05, 12.99], [-3.572, -1.708, 13.034], [-7.59, -5.118, 13.016], [-2.535, 1.246, 13.328], [-7.494, 3.026, 13.4], [-3.622, 6.441, 13.428], [-6.545, -2.228, 13.457], [-5.544, 0.63, 14.068], [-1.562, 4.147, 14.052], [-6.57, 5.852, 14.119], [-2.618, 9.368, 14.127], [-3.538, 2.387, 15.614], [-3.048, -0.206, 15.635], [-8.067, 1.533, 15.63], [-6.046, 3.251, 15.631], [-1.041, 1.535, 15.633], [-8.558, 4.13, 15.634], [-2.049, 6.749, 15.653], [-7.568, -1.064, 15.651], [-4.556, 7.597, 15.669], [-5.056, -1.946, 15.67], [-4.043, 4.992, 15.654], [-7.063, -3.674, 15.65], [-1.535, 4.134, 17.293], [-5.543, 0.66, 17.302], [-2.539, 9.352, 17.314], [-6.551, 5.863, 17.316], [-3.537, -1.651, 17.869], [-7.552, -5.134, 17.856], [-4.538, 3.546, 17.852], [-8.554, 0.089, 17.86], [-2.532, 1.239, 18.396], [-6.544, -2.234, 18.404], [-3.538, 6.453, 18.404], [-7.549, 2.974, 18.4], [-2.026, -1.365, 20.07], [-6.04, -4.844, 20.059], [-3.034, 3.843, 20.053], [-7.043, 0.374, 20.071], [-4.03, -3.104, 20.066], [-8.05, -6.583, 20.066], [-5.034, 2.105, 20.064], [-9.054, -1.363, 20.052], [-4.537, -0.496, 20.068], [-8.548, -3.974, 20.05], [-5.54, 4.711, 20.064], [-9.552, 1.241, 20.07], [-2.531, 1.231, 21.731], [-6.532, -2.234, 21.715], [-3.537, 6.456, 21.724], [-7.543, 2.976, 21.726], [-6.542, 5.868, 22.26], [-2.523, 9.355, 22.279], [-5.537, 0.661, 22.278], [-1.528, 4.133, 22.236], [-3.525, -1.654, 22.832], [-7.55, -5.133, 22.803], [-4.533, 3.551, 22.826], [-8.543, 0.09, 22.825]]}}], "notes_on_the_results": {"notes": ["at hole barriers under 0.02 eV the Fermi level is inside r²SCAN's own valence band, whose holes may hold the barrier up", "in 1 of its 2 cells the two crystals have mixed, so the interface isn't abrupt: the barrier there is that of the mixed layer found, and not of the contact's own crystal and face, and the interface energy includes the heat of that reaction, as far as this thin cell and short search let it go", "the search could add or remove atoms at the chemical potentials given, as if from a reservoir, and the interface energy includes what that gained; had the two crystals been their only source, with pure elements left over, the same cells would give 0.67 J/m², or less if those elements reacted in turn"]}, "run_times": ["structure search with the learned potential PET-MAD, 2 runs (194 to 198 atoms): 912 to 1,260 s each on 16 vCPUs (AMD EPYC).", "r²SCAN relaxation in our DFT code, 2 runs (194 to 198 atoms): 267 to 391 s each on 60 vCPUs (AMD EPYC).", "r²SCAN single point in our DFT code (198 atoms): 1,016 s on 60 vCPUs (AMD EPYC).", "r²SCAN single point in our DFT code (194 atoms): 409 s on 60 vCPUs (AMD EPYC)."]}